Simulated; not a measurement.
{"material": "amorphous SiO₂/largely crystalline HfO₂ with an oxide layer of 50% La and 50% Sr", "family": "dipole layers between amorphous silica and largely crystalline hafnia", "design": {"dopant": "La", "codopant": "Sr", "share": 50}, "added_cations_1e14_per_cm2": {"La": 3.63, "Sr": 3.63}, "method": "Learned potentials made this structure. NEP89 quenched the two films, and PET-MAD relaxed them, and then, with every mass set to 25 u, melted the middle of the stack at 5000 K, held it at 3200 K for 4.5 ps, cooled it to 1400 K in 9 ps and then to 100 K, and relaxed it. r²SCAN at 500 eV (PAW, Γ point, dipole correction) then relaxed it for up to 12 steps, towards 0.12 eV/Å. Atoms tagged 0 stayed where the potentials put them, and those tagged 2 moved as one body. The undoped stacks' and crystalline oxides' values were calculated beforehand in the DFT code, with the same PAW files. A threshold shift is the vacuum step of a blank, which is the same stack with a layer of HfO₂, less this stack's.", "check_against_measurements": "This method missed its check: for six elements, differences between mean shifts were 0.32 V off, where 0.25 was allowed and predicting no change gives 0.44. That supports a large change's direction, and not its size. The other quantities are unchecked. Measured with Sr alone, in other stacks: the most negative of five caps of unknown dose (Kirsch et al., Applied Physics Letters, 2008), whose shifts were 0.25 to 0.6 V in size (Sivasubramani et al., VLSI Symposium 2007).", "limits": "There is no silicon channel, gate metal or fixed charge, and the layer was put at the interface by hand. The potentials have no explicit long-range electrostatics. PET-MAD's energies favour large dipoles more than r²SCAN's do, so it probably exaggerates differences between layers. The slab's free faces can set its gap. The melt's height is fixed by an assumed volume for each oxide, which the added thickness mostly repeats.", "note": "This is one small glass. Its step scatters from glass to glass by 0.6 to 1.2 V, depending on the layer, so only the mean of many is a prediction. A state's shares are as the DFT code divides it among the atoms, and another division would give other shares.", "zero_of_the_shifts": "The blank only adds HfO₂ to HfO₂, which should shift nothing, yet its vacuum step lies 0.26 ± 0.05 V from that of the stack with no layer, for an unknown cause. So the zero of these shifts is unsure by about that much, and those from the blank were mostly more negative than the measured ones.", "threshold_shift_of_all_cells_V": {"mean": -0.976, "standard_error": 0.083, "cells": 127, "mean_from_the_stack_with_no_layer": -0.716}, "r2SCAN": {"vacuum_step_hafnia_less_silica_eV": -0.403, "slab_gap_eV": 3.89, "highest_filled_state_shares": {"O": 0.95, "Si": 0.0, "Hf": 0.04, "Sr": 0.0, "La": 0.0}, "lowest_empty_state_shares": {"O": 0.5, "Si": 0.04, "Hf": 0.02, "Sr": 0.09, "La": 0.35}, "threshold_shift_V": -1.278, "largest_force_left_eV_per_angstrom": 0.51, "dopants": {"La": {"effective_coordination_number": 5.0, "oxygen_bond_angstrom": 2.403, "share_of_its_oxygens_on_Si": 0.35, "share_of_its_oxygens_on_Hf": 0.65}, "Sr": {"effective_coordination_number": 5.56, "oxygen_bond_angstrom": 2.533, "share_of_its_oxygens_on_Si": 0.63, "share_of_its_oxygens_on_Hf": 0.47}}, "Si_O_Si_bridges": 42, "oxygens_on_one_Si": 12, "O_O_bonds": 0}, "structure_from_the_learned_potentials": {"cell_angstrom": [10.5, 10.5, 29.0], "elements": "O O Si O O Si O Si Si O O O Si O O O O O O O O O O Si O O O O O Si Si O Si Si O O O O Si O O O O Si Si O Si Si Si O O Si Si O Si O O O Si O O O Si O Si O O Si O O O Si O O Hf O O O Hf O Hf O O O O O O Hf O O Hf O O O O O Hf O Hf O Hf O Hf O Hf Hf O Hf Hf Hf O Hf O O Hf O O Hf O Hf O Hf O O O O O O O O Hf Hf O Hf O O O O Hf O Hf O O O O Sr La O O La Sr O O Sr La Sr La O O O O O", "tags": "101110010000011110111100011001100101111000100010100000101101001000011010121221211211122112111121122211222212222121212122112212211112111222211212111111111111111111", "positions_angstrom": [[5.962, 9.7, 13.365], [4.267, 9.809, 8.673], [1.867, 1.215, 11.802], [0.945, 4.824, 11.522], [0.662, 2.305, 11.664], [1.011, 0.326, 6.626], [6.202, 9.382, 6.753], [0.617, 9.084, 11.307], [4.406, 6.244, 7.095], [1.91, 1.123, 5.524], [3.037, 5.492, 7.485], [6.726, 3.792, 5.065], [10.164, 8.204, 6.513], [1.241, 6.556, 9.69], [1.019, 10.4, 12.221], [2.353, 0.681, 15.597], [9.052, 3.836, 10.86], [7.624, 4.59, 7.483], [1.846, 9.076, 10.169], [7.183, 7.349, 13.838], [4.099, 4.752, 16.192], [2.713, 0.923, 10.395], [8.337, 10.475, 7.743], [10.288, 6.881, 9.055], [7.386, 8.302, 8.792], [2.075, 4.08, 9.295], [7.33, 8.409, 11.439], [5.408, 3.419, 7.347], [9.9, 5.67, 8.049], [3.682, 6.195, 15.54], [6.366, 8.264, 12.786], [10.489, 1.35, 7.331], [3.357, 1.663, 6.051], [1.995, 5.299, 10.374], [8.288, 2.269, 6.411], [2.862, 1.662, 13.047], [3.321, 5.665, 11.232], [5.472, 4.67, 12.625], [8.325, 8.384, 10.202], [9.252, 4.658, 5.561], [2.946, 2.609, 7.332], [0.332, 9.541, 5.9], [4.485, 7.414, 16.215], [2.288, 4.052, 7.66], [7.985, 3.82, 6.093], [8.599, 2.178, 9.047], [7.863, 2.84, 10.295], [4.647, 9.438, 7.132], [2.706, 10.145, 9.279], [0.233, 6.815, 5.878], [1.908, 10.267, 7.85], [6.268, 4.406, 8.336], [8.918, 1.454, 7.65], [4.84, 5.424, 5.729], [2.849, 1.98, 14.758], [10.433, 8.205, 8.127], [3.61, 6.115, 13.871], [6.657, 3.88, 9.808], [7.622, 9.087, 7.407], [9.637, 9.349, 10.509], [4.16, 0.255, 6.279], [5.475, 5.844, 8.303], [10.341, 3.677, 11.851], [4.175, 7.852, 6.885], [10.364, 5.351, 6.516], [8.543, 8.26, 6.354], [1.026, 4.237, 6.659], [4.438, 5.874, 12.459], [9.08, 6.909, 10.155], [4.233, 2.712, 5.135], [9.626, 7.848, 16.47], [5.255, 3.833, 5.75], [2.548, 3.112, 17.93], [6.584, 0.697, 23.875], [6.752, 2.43, 19.718], [6.587, 4.196, 23.885], [1.333, 0.695, 23.875], [7.976, 0.792, 19.796], [2.628, 9.437, 23.506], [2.898, 5.884, 18.232], [6.896, 5.955, 19.819], [9.354, 2.444, 22.116], [10.19, 4.204, 16.492], [5.501, 9.275, 18.081], [5.32, 2.682, 18.134], [9.026, 7.696, 23.927], [6.632, 5.943, 21.923], [4.137, 4.311, 18.73], [2.747, 4.192, 20.2], [6.629, 9.446, 21.918], [1.603, 5.98, 19.877], [0.237, 0.644, 20.27], [5.48, 5.896, 18.354], [5.441, 7.732, 20.201], [6.633, 2.453, 21.921], [0.18, 4.213, 20.253], [9.39, 4.18, 18.515], [1.381, 5.941, 21.923], [2.631, 2.44, 23.509], [6.585, 7.698, 23.876], [6.769, 9.48, 19.736], [5.447, 4.164, 20.297], [7.88, 9.443, 23.501], [4.101, 9.439, 22.116], [10.467, 0.694, 22.401], [7.881, 2.442, 23.505], [7.235, 2.4, 14.6], [7.881, 5.943, 23.508], [2.63, 5.938, 23.51], [10.466, 7.693, 22.402], [3.774, 7.69, 23.933], [1.607, 4.544, 16.751], [3.779, 4.189, 23.935], [0.364, 5.812, 18.274], [5.215, 7.691, 22.405], [2.796, 7.717, 20.005], [4.103, 5.941, 22.122], [9.481, 0.599, 18.43], [1.332, 7.69, 23.878], [10.47, 4.194, 22.406], [7.946, 4.151, 20.005], [1.674, 9.457, 19.791], [9.025, 0.691, 23.926], [9.352, 9.445, 22.11], [0.031, 2.394, 18.438], [3.773, 0.685, 23.928], [1.383, 2.45, 21.922], [8.173, 9.36, 18.185], [7.959, 2.718, 17.851], [0.243, 9.418, 18.376], [4.205, 7.667, 18.449], [5.22, 4.193, 22.409], [5.514, 0.704, 20.199], [1.511, 2.473, 19.807], [2.664, 0.776, 19.543], [4.106, 2.443, 22.122], [1.379, 9.442, 21.919], [9.029, 4.192, 23.929], [5.215, 0.691, 22.403], [2.768, 9.136, 17.899], [9.43, 7.62, 18.49], [1.336, 4.193, 23.883], [8.224, 5.922, 18.152], [9.353, 5.944, 22.119], [1.869, 3.261, 15.054], [7.677, 5.529, 12.243], [5.799, 1.523, 13.101], [7.285, 1.898, 11.412], [0.537, 7.872, 12.315], [6.281, 3.582, 16.157], [9.705, 2.378, 15.086], [7.966, 7.683, 19.998], [0.233, 7.636, 20.217], [0.904, 6.042, 13.648], [3.957, 0.681, 17.648], [7.108, 8.339, 16.083], [0.845, 9.269, 16.103], [9.833, 0.415, 16.423], [5.17, 7.306, 12.155], [2.03, 6.298, 15.761], [4.44, 2.134, 15.121], [9.776, 4.127, 13.276]]}, "structure_after_r2SCAN": {"cell_angstrom": [10.5, 10.5, 29.0], "elements": "O O Si O O Si O Si Si O O O Si O O O O O O O O O O Si O O O O O Si Si O Si Si O O O O Si O O O O Si Si O Si Si Si O O Si Si O Si O O O Si O O O Si O Si O O Si O O O Si O O Hf O O O Hf O Hf O O O O O O Hf O O Hf O O O O O Hf O Hf O Hf O Hf O Hf Hf O Hf Hf Hf O Hf O O Hf O O Hf O Hf O Hf O O O O O O O O Hf Hf O Hf O O O O Hf O Hf O O O O Sr La O O La Sr O O Sr La Sr La O O O O O", "tags": "101110010000011110111100011001100101111000100010100000101101001000011010121221211211122112111121122211222212222121212122112212211112111222211212111111111111111111", "positions_angstrom": [[5.944, 9.382, 13.408], [4.267, 9.809, 8.673], [1.808, 1.361, 11.576], [0.941, 5.033, 11.56], [0.68, 2.511, 11.453], [1.011, 0.326, 6.626], [6.202, 9.382, 6.753], [0.568, 9.208, 11.301], [4.406, 6.244, 7.095], [1.91, 1.123, 5.524], [3.037, 5.492, 7.485], [6.726, 3.792, 5.065], [10.164, 8.204, 6.513], [1.263, 6.612, 9.627], [0.908, 10.618, 12.058], [2.192, 0.661, 15.205], [9.084, 3.973, 10.686], [7.624, 4.59, 7.483], [1.869, 9.111, 10.222], [7.371, 7.07, 13.547], [3.587, 4.904, 15.616], [2.681, 1.005, 10.219], [8.337, 10.475, 7.743], [10.288, 6.881, 9.055], [7.386, 8.302, 8.792], [1.963, 4.086, 9.267], [7.354, 8.65, 11.369], [5.408, 3.419, 7.347], [9.9, 5.67, 8.049], [3.238, 6.399, 15.028], [6.474, 8.068, 12.614], [10.489, 1.35, 7.331], [3.357, 1.663, 6.051], [1.954, 5.338, 10.33], [8.288, 2.269, 6.411], [2.884, 1.72, 12.762], [3.418, 5.641, 10.908], [5.055, 4.568, 12.758], [8.36, 8.424, 10.165], [9.252, 4.658, 5.561], [2.946, 2.609, 7.332], [0.332, 9.541, 5.9], [4.074, 7.529, 15.81], [2.288, 4.052, 7.66], [7.985, 3.82, 6.093], [8.599, 2.178, 9.047], [7.918, 2.91, 10.257], [4.647, 9.438, 7.132], [2.698, 10.14, 9.263], [0.233, 6.815, 5.878], [1.908, 10.267, 7.85], [6.268, 4.406, 8.336], [8.918, 1.454, 7.65], [4.84, 5.424, 5.729], [2.687, 1.991, 14.431], [10.433, 8.205, 8.127], [3.404, 6.513, 13.422], [6.643, 3.891, 9.807], [7.622, 9.087, 7.407], [9.656, 9.42, 10.395], [4.16, 0.255, 6.279], [5.475, 5.844, 8.303], [10.347, 3.864, 11.738], [4.175, 7.852, 6.885], [10.364, 5.351, 6.516], [8.543, 8.26, 6.354], [1.026, 4.237, 6.659], [4.303, 5.884, 12.261], [9.106, 6.955, 10.167], [4.233, 2.712, 5.135], [9.355, 7.864, 15.911], [5.255, 3.833, 5.75], [2.155, 3.207, 17.471], [6.198, 0.764, 23.337], [6.411, 2.553, 19.176], [6.202, 4.263, 23.346], [0.947, 0.761, 23.337], [7.605, 0.91, 19.14], [2.243, 9.504, 22.968], [2.524, 5.957, 17.732], [6.535, 6.039, 19.286], [8.968, 2.511, 21.578], [9.904, 4.422, 15.926], [5.205, 9.307, 17.582], [4.936, 2.802, 17.671], [8.64, 7.763, 23.389], [6.246, 6.01, 21.385], [3.735, 4.381, 18.304], [2.364, 4.267, 19.74], [6.243, 9.513, 21.38], [1.219, 6.057, 19.366], [-0.146, 0.699, 19.713], [5.114, 5.92, 17.813], [5.098, 7.78, 19.676], [6.248, 2.52, 21.383], [-0.196, 4.272, 19.687], [9.02, 4.294, 17.941], [0.995, 6.007, 21.385], [2.245, 2.507, 22.971], [6.199, 7.764, 23.338], [6.448, 9.554, 19.214], [5.099, 4.256, 19.792], [7.495, 9.51, 22.963], [3.715, 9.506, 21.578], [10.081, 0.761, 21.863], [7.496, 2.509, 22.967], [6.968, 2.719, 14.11], [7.496, 6.01, 22.97], [2.244, 6.005, 22.972], [10.08, 7.76, 21.864], [3.388, 7.757, 23.395], [1.354, 4.627, 16.185], [3.393, 4.256, 23.397], [-0.027, 5.947, 17.78], [4.829, 7.758, 21.867], [2.438, 7.764, 19.529], [3.718, 6.008, 21.584], [9.195, 0.564, 17.902], [0.947, 7.757, 23.34], [10.084, 4.261, 21.868], [7.608, 4.253, 19.475], [1.343, 9.513, 19.295], [8.64, 0.758, 23.388], [8.967, 9.511, 21.572], [-0.41, 2.456, 17.851], [3.388, 0.752, 23.39], [0.998, 2.517, 21.384], [7.867, 9.407, 17.656], [7.52, 3.004, 17.223], [-0.056, 9.413, 17.855], [3.843, 7.719, 17.97], [4.834, 4.26, 21.871], [5.154, 0.769, 19.626], [1.089, 2.551, 19.261], [2.278, 0.861, 19.074], [3.72, 2.51, 21.584], [0.994, 9.508, 21.381], [8.643, 4.258, 23.391], [4.829, 0.758, 21.865], [2.464, 9.209, 17.455], [9.124, 7.667, 17.964], [0.951, 4.26, 23.345], [7.831, 6.033, 17.573], [8.968, 6.01, 21.581], [1.626, 3.193, 14.672], [7.29, 4.888, 12.302], [5.685, 1.357, 12.952], [7.312, 2.056, 11.432], [0.378, 8.148, 12.453], [5.815, 3.833, 15.703], [9.385, 2.429, 14.806], [7.631, 7.75, 19.466], [-0.131, 7.715, 19.713], [-0.565, 6.497, 13.916], [3.726, 0.728, 17.301], [6.748, 8.321, 15.712], [0.692, 9.307, 15.578], [9.573, 0.397, 15.917], [5.396, 7.055, 11.88], [1.594, 6.468, 15.221], [4.272, 2.114, 14.873], [9.594, 4.139, 13.108]]}, "run_times": ["melt and quench of 2 cells with the learned potential PET-MAD, 64 runs (162 atoms): 2,197 to 5,242 s each on 4 vCPUs (AMD EPYC, Intel Xeon).", "r²SCAN relaxation, 128 runs (162 atoms): 117 to 1,333 s each on 16 vCPUs (AMD EPYC, Intel Xeon).", "HSE06 single point, 4 runs (162 atoms): 443 to 691 s each on 16 vCPUs (AMD EPYC)."]}